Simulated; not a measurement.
{"title": "C₂H₅* → H* + C₂H₄(g), at two bonded surface atoms (Al–C₂H₅ and bare Sb) on AlSb(110)", "sort": "β-hydride elimination", "process": "epitaxy on AlSb from the vapour, or its doping, pretreatment or contamination", "equation": "C₂H₅* → H* + C₂H₄(g)", "surface": "AlSb(110): unreconstructed, and the face of cleavage rather than the usual one of growth. It is clean but for the reacting site. The site is two bonded surface atoms (Al and Sb), of which the first bears C₂H₅ and the second nothing. In the equation, * marks a group on the surface.", "series": [{"series": "β-hydride elimination, as the crystal changes (reaction: C₂H₅* → H* + C₂H₄(g); face: (110); cover of the other sites: none; site: two bonded surface atoms; other atom's group: nothing)", "what_changes": "the crystal", "here": "AlSb, at two bonded surface atoms (Al–C₂H₅ and bare Sb)"}, {"series": "β-hydride elimination, as the reaction changes (crystal: AlSb; face: (110); cover of the other sites: none; site: two bonded surface atoms; other atom's group: nothing)", "what_changes": "the reaction", "here": "C₂H₅* → H* + C₂H₄(g), at two bonded surface atoms (Al–C₂H₅ and bare Sb)"}], "method": {"slab": "The slab has 5 atomic layers, and was built at the bulk's r²SCAN+rVV10 lattice constants. Its lowest layer is held, as is the underside's ending of H. The top's reconstruction and cover were chosen, and weren't tested against others. For this record DFT relaxed all but the 24 held atoms of the slab's 79 (Al₃₀Sb₃₀C₂H₁₇), in a periodic cell of 13.06 by 12.32 Å at 90° (1.61 nm²) that is 27.5 Å high.", "dft": "Plane-wave PAW DFT in our DFT code, with a cutoff of 510 eV (around which the plane waves fade out), a 2×2 mesh of k-points shifted from Γ by 0.5 and 0.5 of a step, Gaussian smearing of 0.02 eV and a dipole correction. Each gas is one molecule in a box, at the same cutoff. Structures were converged on r²SCAN+rVV10's own forces, to 0.03 eV/Å unless a doubt says otherwise, by our optimiser, in which a learned potential only chooses the next point. Each energy is then a single point with a search for lower electronic states, magnetic ones included. The values in HSE06-D3(BJ), rev-vdW-DF2 and RPBE are such single points on r²SCAN+rVV10's structures, and not those methods' own minima or saddles. RPBE has no dispersion term, so can put a state that dispersion binds, as it does a large adsorbed molecule, far too high.", "search": "Paths were searched with the potential PET-MAD (PET-MAD-S 1.6, learned from r²SCAN without spin), with D3(BJ) added. From 4 choices of reacting atoms it relaxed 105 poses with the bonds half made, tried to climb from 16 of them to saddles, and drove the bonds from 10 other starts, and found 8 paths, repeats included. The choices were of these sorts: the group's β H atom goes to the Al atom that bore the alkyl; the group's β H atom goes to a surface Sb atom that is bonded to its site; the group's β H atom goes to a surface Sb atom that is three or more bonds from its site. 2 of the lowest paths were then tried in DFT. The record gives one that runs downhill from the gas if there is one, and otherwise the lowest, preferring those without side reactions. Each saddle has a negative curvature in DFT, and was followed down on both sides. A lower path, or another reaction altogether, may exist.", "zero_point_terms": "They are harmonic, from the vibrations of 13 atoms at and around the reacting bonds, with all the others held. Each is for r²SCAN+rVV10's own states, and needn't suit a method whose value is between others.", "warnings": "The optimiser's points go through the program's interface for dynamics, which can warn of a trajectory's energy whenever the search jumps to an unrelated structure. A real change of electronic state at a given structure shows against its single point, and is then listed as a doubt."}, "known_errors": ["Too few measurements were found to check this sort of step. Against 2 barriers to ethylene's leaving from ethyl groups on Si(001), with and without Ge, with zero-point terms added and the lowest of our mechanisms for each, r²SCAN+rVV10 was off by 0.06 eV on average (3% of their mean size), and too high in 1. On the same structures the error was 0.17 eV (9%) in HSE06-D3(BJ), 0.16 eV (8%) in rev-vdW-DF2, 0.59 eV (31%) in RPBE. Both references rest on desorption peaks with an assumed prefactor, and are uncertain by about 15%.", "In 94 random steps of this kind, a second search with two to four times the tries found a path more than 0.1 eV lower, or one with no barrier, in 6, where barriers averaged 1.0 eV. Six slower ones hadn't ended, and neither search can find a mechanism that wasn't among its routes.", "On our structures, mostly of non-metals, VASP's single points repeated 133 of r²SCAN+rVV10's barriers to 0.008 eV on average (1% of their mean size), and 159 reaction energies to 0.012 eV (1%). A finer k-mesh moved such values by under 0.01 eV on average (under 1%), and by 0.17 eV at most.", "Energies are electronic ones, extrapolated to no smearing, with no zero-point, thermal or entropy terms and no spin–orbit coupling. They hold for this slab and coverage, and the slab's size wasn't varied for this case."], "reacting_bonds": {"site_and_mechanism": "the group's β H atom goes to a surface Sb atom that is bonded to its site", "bonds_to_form": ["H77–Sb5"], "bonds_to_break": ["C74–H77"], "bonds_free_to_break_or_stay": ["Al8–C74", "Al8–C73"]}, "outcome": "One saddle was found on the path. The path's largest rise is from the surface before the step to the products apart.", "values": [{"quantity": "barrier", "definition": "The energy of the saddle less that of the surface before the step.", "eV": {"r²SCAN+rVV10": 1.79, "HSE06-D3(BJ)": 1.85, "rev-vdW-DF2": 1.8, "RPBE": 1.89}, "agreement": "The slab's 3 methods with dispersion span 0.06 eV, or 3% of r²SCAN+rVV10's value.", "zero_point_term_to_add_eV": {"r²SCAN+rVV10": -0.21}}, {"quantity": "reverse barrier", "definition": "The energy of the saddle less that of the path's end.", "eV": {"r²SCAN+rVV10": 0.44, "HSE06-D3(BJ)": 0.45, "rev-vdW-DF2": 0.4, "RPBE": 0.47}, "agreement": "The slab's 3 methods with dispersion span 0.05 eV, or 11% of r²SCAN+rVV10's value.", "zero_point_term_to_add_eV": {"r²SCAN+rVV10": -0.01}}, {"quantity": "largest rise", "definition": "Each method's own largest rise from one state to a later one, between the reactants and the products, among the states that it calculated. In r²SCAN+rVV10 it's from the surface before the step to the products apart.", "eV": {"r²SCAN+rVV10": 2.09, "HSE06-D3(BJ)": 2.19, "rev-vdW-DF2": 1.93, "RPBE": 1.89}, "agreement": "The slab's 3 methods with dispersion span 0.26 eV, or 12% of r²SCAN+rVV10's value.", "zero_point_term_to_add_eV": {"r²SCAN+rVV10": -0.19}}, {"quantity": "reaction energy", "definition": "The energy of the products apart less that of the surface before the step. It's negative where the step releases energy. The surface after was relaxed from this path's end, and may not be in its lowest form.", "eV": {"r²SCAN+rVV10": 2.09, "HSE06-D3(BJ)": 2.19, "rev-vdW-DF2": 1.93, "RPBE": 1.59}, "agreement": "The slab's 3 methods with dispersion agree on the sign, and span 0.26 eV, or 12% of r²SCAN+rVV10's value. RPBE, without dispersion, has the same sign as r²SCAN+rVV10.", "zero_point_term_to_add_eV": {"r²SCAN+rVV10": -0.19}}, {"quantity": "reaction energy to the lowest product found", "definition": "The same equation's energy, to the lowest product of a separate search over sites and conformers, which a learned potential proposed and DFT relaxed. No path to that product was calculated. This case's series take this value. Its route or site, before it relaxed: the group's β H atom goes to the Al atom that bore the alkyl. In it Al8 is bonded to H76, Sb4, Sb20 and Sb5; H76 is bonded to Al8.", "eV": {"r²SCAN+rVV10": 1.61, "HSE06-D3(BJ)": 1.73, "rev-vdW-DF2": 1.46, "RPBE": 1.11}, "agreement": "The slab's 3 methods with dispersion agree on the sign, and span 0.27 eV, or 17% of r²SCAN+rVV10's value. RPBE, without dispersion, has the same sign as r²SCAN+rVV10."}, {"quantity": "reaction energy before anything leaves", "definition": "The energy of the path's end less that of the surface before the step.", "eV": {"r²SCAN+rVV10": 1.35, "HSE06-D3(BJ)": 1.4, "rev-vdW-DF2": 1.4, "RPBE": 1.42}, "agreement": "The slab's 3 methods with dispersion agree on the sign, and span 0.05 eV, or 4% of r²SCAN+rVV10's value. RPBE, without dispersion, has the same sign as r²SCAN+rVV10.", "zero_point_term_to_add_eV": {"r²SCAN+rVV10": -0.2}}, {"quantity": "desorption energy of what leaves", "definition": "The energy of the products apart less that of the path's end. It includes the surface's relaxation afterwards, and no barrier to it was searched for.", "eV": {"r²SCAN+rVV10": 0.74, "HSE06-D3(BJ)": 0.79, "rev-vdW-DF2": 0.54, "RPBE": 0.17}, "agreement": "The slab's 3 methods with dispersion agree on the sign, and span 0.25 eV, or 34% of r²SCAN+rVV10's value. RPBE, without dispersion, has the same sign as r²SCAN+rVV10.", "zero_point_term_to_add_eV": {"r²SCAN+rVV10": 0.01}}], "rate_constants": {"about": "log₁₀ of rates in s⁻¹ over one saddle at one site, by harmonic transition-state theory. Each takes its method's energies, and r²SCAN+rVV10's quantum vibrations of the atoms that the zero-point terms cover, with those under 50 cm⁻¹ raised to that. The spread is that of the methods with dispersion. It isn't the whole error, since tunnelling, other paths, anharmonic motion and the other atoms' entropy are left out. None is given where a barrier is too low for the theory, or from a molecule that the method binds by under 3kT. They haven't been checked against measurements, and aren't rates of growth or etching.", "tables": [{"of": "From the surface before the step over the saddle. The products lie above this saddle, so the whole step can be far slower.", "rates": [{"celsius": 400, "log10_per_second": {"r²SCAN+rVV10": 0.6, "HSE06-D3(BJ)": 0.2, "rev-vdW-DF2": 0.5, "RPBE": -0.1}, "spread_in_decades": 0.4}, {"celsius": 550, "log10_per_second": {"r²SCAN+rVV10": 2.9, "HSE06-D3(BJ)": 2.5, "rev-vdW-DF2": 2.8, "RPBE": 2.3}, "spread_in_decades": 0.4}, {"celsius": 700, "log10_per_second": {"r²SCAN+rVV10": 4.4, "HSE06-D3(BJ)": 4.1, "rev-vdW-DF2": 4.4, "RPBE": 3.9}, "spread_in_decades": 0.3}]}, {"of": "Backwards from the path's end over the saddle. The molecule can desorb instead, so this doesn't rank gases by how readily they react.", "rates": [{"celsius": 400, "log10_per_second": {"r²SCAN+rVV10": 9.0, "HSE06-D3(BJ)": 8.9, "rev-vdW-DF2": 9.2, "RPBE": 8.7}, "spread_in_decades": 0.3}, {"celsius": 550, "log10_per_second": {"r²SCAN+rVV10": 9.6, "HSE06-D3(BJ)": 9.5, "rev-vdW-DF2": 9.8, "RPBE": null}, "spread_in_decades": 0.3}, {"celsius": 700, "log10_per_second": {"r²SCAN+rVV10": 10.0, "HSE06-D3(BJ)": 9.9, "rev-vdW-DF2": 10.1, "RPBE": null}, "spread_in_decades": 0.2}]}]}, "states": {"about": "All of these are r²SCAN+rVV10's, unless a key names another method. An atom's number is its place in the cell, and a bonded neighbour is any atom within about 1.3 times the sum of the covalent radii, which at a saddle can be a mere contact. Energies count from the surface before the step, with any arriving gas far away. An imaginary wavenumber is from DFT's curvature along a direction that the optimiser's model gave, so its size is a lower limit. Stiff vibrations are the harmonic ones above 1300 cm⁻¹, of the atoms around the reacting bonds alone. Atoms' moments are Hirshfeld's. A slab's gap and edges are those of the whole thin slab at its k-points, surface states and underside included, so they aren't the material's own. Those points omit Γ, so they can overstate even the slab's gap, and serve only to compare states. Where a molecule has no bound empty level, its LUMO is a state of its box. The dipole is the whole cell's, and is positive where its positive end is on top.", "in_order": [{"state": "the surface before the step", "is": "a minimum", "energy_eV": 0.0, "lengths_Å": {"H77–Sb5": 3.54, "C74–H77": 1.09, "Al8–C74": 2.94, "Al8–C73": 1.97}, "bonded_neighbours_Å": {"Sb5": "Al9 2.63, Al17 2.66, Al8 2.76", "Al8": "C73 1.97, Sb4 2.68, Sb20 2.71, Sb5 2.76", "C73": "H78 1.10, H79 1.10, C74 1.53, Al8 1.97", "C74": "H76 1.09, H75 1.09, H77 1.09, C73 1.53", "H77": "C74 1.09"}, "bader_charges_e": {"Sb5": -1.32, "Al8": 1.98, "C73": -0.69, "C74": 0.05, "H77": -0.03}, "moments_muB": {"cell": 1.0, "Sb5": 0.62}, "gap_eV": {"r²SCAN+rVV10": 0.65, "HSE06-D3(BJ)": 0.98}, "band_edges_from_the_vacuum_eV": {"r²SCAN+rVV10": {"highest_filled": -5.28, "lowest_empty": -4.62}, "HSE06-D3(BJ)": {"highest_filled": -5.43, "lowest_empty": -4.45}}, "dipole_e_Å": 0.16}, {"state": "the path's start", "is": "a minimum", "energy_eV": 0.0, "lengths_Å": {"H77–Sb5": 3.51, "C74–H77": 1.09, "Al8–C74": 2.94, "Al8–C73": 1.97}}, {"state": "the saddle", "is": "a saddle", "energy_eV": 1.79, "lengths_Å": {"H77–Sb5": 1.78, "C74–H77": 1.97, "Al8–C74": 2.89, "Al8–C73": 2.04}, "angles_deg": {"C74–H77–Sb5": 126}, "imaginary_wavenumber_per_cm": 688, "stiff_vibrations_per_cm": [1428, 1468, 1497, 3003, 3080, 3127, 3223], "bonded_neighbours_Å": {"Sb5": "H77 1.78, Al9 2.64, Al17 2.65, Al8 2.69", "Al8": "C73 2.04, Sb20 2.66, Sb5 2.69, Sb4 2.69", "C73": "H78 1.09, H79 1.10, C74 1.45, Al8 2.04", "C74": "H75 1.08, H76 1.08, C73 1.45", "H77": "Sb5 1.78"}, "bader_charges_e": {"Sb5": -1.15, "Al8": 1.96, "C73": -0.59, "C74": -0.09, "H77": -0.18}, "moments_muB": {"cell": 1.0, "C74": 0.46, "Sb5": 0.16}, "gap_eV": {"r²SCAN+rVV10": 0.8, "HSE06-D3(BJ)": 1.15}, "dipole_e_Å": 0.3}, {"state": "the path's end", "is": "a minimum", "energy_eV": 1.35, "lengths_Å": {"H77–Sb5": 1.7, "C74–H77": 3.77, "Al8–C74": 2.72, "Al8–C73": 2.01}, "stiff_vibrations_per_cm": [1425, 1472, 1944, 3017, 3082, 3142, 3238], "bonded_neighbours_Å": {"Sb5": "H77 1.70, Al9 2.66, Al17 2.69, Al8 2.76", "Al8": "C73 2.01, Sb4 2.67, Sb20 2.71, Sb5 2.76", "C73": "H78 1.09, H79 1.09, C74 1.45, Al8 2.01", "C74": "H76 1.08, H75 1.08, C73 1.45", "H77": "Sb5 1.70"}, "bader_charges_e": {"Sb5": -0.97, "Al8": 1.95, "C73": -0.62, "C74": -0.12, "H77": -0.28}, "moments_muB": {"cell": 1.0, "C74": 0.57}, "gap_eV": {"r²SCAN+rVV10": 0.45, "HSE06-D3(BJ)": 0.89}, "dipole_e_Å": 0.18}, {"state": "the surface after the step", "is": "a minimum", "lengths_Å": {"H77–Sb5": 1.7}, "stiff_vibrations_per_cm": [1942], "bonded_neighbours_Å": {"Sb5": "H77 1.70, Al9 2.65, Al17 2.70, Al8 2.75", "Al8": "Sb4 2.68, Sb20 2.68, Sb5 2.75", "H77": "Sb5 1.70"}, "bader_charges_e": {"Sb5": -0.97, "Al8": 1.24, "H77": -0.28}, "moments_muB": {"cell": 1.0, "Al8": 0.55}, "gap_eV": {"r²SCAN+rVV10": 0.63, "HSE06-D3(BJ)": 0.85}, "band_edges_from_the_vacuum_eV": {"r²SCAN+rVV10": {"highest_filled": -4.43, "lowest_empty": -3.81}, "HSE06-D3(BJ)": {"highest_filled": -4.5, "lowest_empty": -3.65}}, "dipole_e_Å": 0.18}, {"state": "the leaving gas", "is": "a molecule of C₂H₄", "stiff_vibrations_per_cm": [1384, 1473, 1684, 3121, 3135, 3196, 3225], "bonded_neighbours_Å": {"C73": "H78 1.08, H79 1.08, C74 1.32", "C74": "H76 1.08, H75 1.08, C73 1.32"}, "bader_charges_e": {"C73": -0.03, "C74": -0.03}, "homo_lumo_gap_eV": {"r²SCAN+rVV10": 6.24, "HSE06-D3(BJ)": 7.1}}]}, "structures": {"about": "Positions in Å of the reacting groups and the atoms that hold them, with the vacuum along +z. The slab is periodic in its plane, so two bonded atoms may be printed a cell apart. The minima and saddles are r²SCAN+rVV10's.", "the path's start": "Sb4 2.16 4.29 16.40; Sb5 6.45 4.70 15.93; Al8 4.11 6.12 16.25; Al9 8.86 5.68 15.56; Al17 6.51 2.99 13.90; Sb20 4.35 7.57 13.98; C73 4.29 7.17 17.90; C74 4.47 6.32 19.16; H75 4.54 6.94 20.06; H76 3.63 5.63 19.31; H77 5.38 5.71 19.11; H78 5.13 7.86 17.78; H79 3.40 7.80 17.99", "the saddle": "Sb4 2.22 4.33 16.37; Sb5 6.51 4.65 15.88; Al8 4.24 6.08 16.10; Al9 8.90 5.71 15.56; Al17 6.53 2.87 13.91; Sb20 4.31 7.65 13.95; C73 4.61 6.76 17.98; C74 5.23 5.71 18.79; H75 6.23 5.84 19.19; H76 4.62 4.94 19.24; H77 6.14 4.43 17.61; H78 5.21 7.67 17.92; H79 3.60 7.01 18.33", "the path's end": "Sb4 2.18 4.27 16.41; Sb5 6.48 4.66 15.97; Al8 4.13 6.09 16.25; Al9 8.90 5.69 15.57; Al17 6.51 2.98 13.87; Sb20 4.34 7.57 13.98; C73 4.28 7.14 17.96; C74 4.55 6.10 18.94; H75 5.56 5.80 19.18; H76 3.74 5.54 19.39; H77 6.74 3.55 17.24; H78 5.09 7.87 17.84; H79 3.33 7.66 18.09"}, "run_times": ["relaxations with the learned potential PET-MAD and D3(BJ) (79 atoms): 28 s on 8 vCPUs (AMD EPYC).", "search for the step's paths with the learned potential PET-MAD and D3(BJ) (79 atoms): 2,313 s on 16 vCPUs (AMD EPYC).", "r²SCAN+rVV10 relaxation in our DFT code, with the learned potential PET-MAD choosing the steps, 4 runs (73 to 79 atoms): 221 to 625 s each on 16 vCPUs (AMD EPYC, Intel Xeon).", "r²SCAN+rVV10 single point in our DFT code, with a search for lower electronic states, 7 runs (73 to 79 atoms): 150 to 1,113 s each on 16 vCPUs (AMD EPYC, Intel Xeon).", "r²SCAN+rVV10 search for saddles and their ends in our DFT code, with the learned potential PET-MAD choosing the steps (79 atoms): 5,404 s on 16 vCPUs (Intel Xeon).", "search for the lowest product with the learned potential PET-MAD and D3(BJ) (79 atoms): 115 s on 16 vCPUs (Intel Xeon).", "r²SCAN+rVV10 relaxation of a molecule in our DFT code, with the learned potential PET-MAD choosing the steps (6 atoms): 49 s on 8 vCPUs (Intel Xeon).", "r²SCAN+rVV10 single point of a molecule in our DFT code, with a search for lower electronic states (6 atoms): 74 s on 8 vCPUs (Intel Xeon).", "rev-vdW-DF2 single point in our DFT code, with a search for lower electronic states, 2 runs (73 to 79 atoms): 93 to 333 s each on 16 vCPUs (AMD EPYC, Intel Xeon).", "RPBE single point in our DFT code, with a search for lower electronic states, 2 runs (73 to 79 atoms): 173 to 192 s each on 16 vCPUs (Intel Xeon).", "HSE06-D3(BJ) single point in our DFT code, with a search for lower electronic states, 2 runs (73 to 79 atoms): 19 to 22 s each on one H100.", "rev-vdW-DF2 single point of a molecule in our DFT code, with a search for lower electronic states (6 atoms): 34 s on 8 vCPUs (Intel Xeon).", "RPBE single point of a molecule in our DFT code, with a search for lower electronic states (6 atoms): 23 s on 8 vCPUs (Intel Xeon).", "HSE06-D3(BJ) single point of a molecule in our DFT code, with a search for lower electronic states (6 atoms): 42 s on 8 vCPUs (Intel Xeon).", "rev-vdW-DF2 single points on 3 structures in our DFT code, with a search for lower electronic states (79 atoms): 326 s on 16 vCPUs (AMD EPYC).", "RPBE single points on 3 structures in our DFT code, with a search for lower electronic states (79 atoms): 406 s on 16 vCPUs (Intel Xeon).", "HSE06-D3(BJ) single points on 3 structures in our DFT code, with a search for lower electronic states (79 atoms): 67 s on one H100.", "r²SCAN+rVV10 force constants by finite differences in our DFT code, 4 runs (73 to 79 atoms): 1,114 to 4,447 s each on 16 vCPUs (AMD EPYC, Intel Xeon).", "r²SCAN+rVV10 force constants by finite differences in our DFT code (6 atoms): 214 s on 8 vCPUs (Intel Xeon)."]}